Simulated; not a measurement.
{"formula": "MgW4O12", "space_group": "P1", "property": "band gap and magnetic moments under pressure", "method": {"name": "r²SCAN+U (U = 3 eV on W), from cells of slightly less and more volume with the shape and atoms relaxed, at 0 K", "program": "dft", "known_error": "In our tests of r²SCAN on nine mostly stiff crystals without moments, the gap's dE/d ln V was on average 1.0 eV from the measured one and its dE/dP 7 meV per GPa, though a soft crystal's error per GPa can be many times that, and those tests say nothing of a magnet's slopes."}, "notes": ["The slopes leave out spin–orbit coupling, which can change them.", "The remaining notes are on the crystal's structure and ground state.", "The gap in r²SCAN+U may be too narrow, but a U on Mo or W can also open a gap in a crystal that is really a metal.", "The magnetic orders were compared without spin–orbit coupling, which is strong on W, and can change which is lowest.", "r²SCAN+U can choose the wrong magnetic order, or give one to a crystal that really has none.", "A U can give moments to a compound with one d electron that really has none, as it does the metal SrVO₃, and VO₂, whose ions really pair."], "caution": "The crystal's structure or ground state is in some doubt; see the notes after the results.", "values": {"gap_slope_with_pressure_meV_per_GPa": -49.5, "gap_slope_with_log_volume_eV": 5.22, "least_direct_gap_slope_with_log_volume_eV": 5.35, "log_moment_slope_with_log_volume": 0.15, "hydrostatic_bulk_modulus_GPa": 106}, "structure": {"cell": {"a": 5.142, "b": 5.41, "c": 7.443, "alpha": 89.39, "beta": 89.9, "gamma": 90.19}, "sites": [["Mg", "1a", 0.004, -0.0034, 0.0026], ["W", "1a", 0.4913, 0.0405, 0.2688], ["W", "1a", 0.493, 0.0793, 0.757], ["W", "1a", 0.9778, 0.5308, 0.2635], ["W", "1a", 0.9873, 0.564, 0.7566], ["O", "1a", 0.0806, 0.5418, 0.5009], ["O", "1a", 0.1682, 0.2583, 0.1956], ["O", "1a", 0.1739, 0.2553, 0.8222], ["O", "1a", 0.2584, 0.7931, 0.2077], ["O", "1a", 0.2538, 0.7898, 0.8106], ["O", "1a", 0.3926, 0.0664, 0.5051], ["O", "1a", 0.6092, 0.0827, 0.0199], ["O", "1a", 0.6774, 0.3627, 0.3038], ["O", "1a", 0.6825, 0.3824, 0.7226], ["O", "1a", 0.7705, 0.8525, 0.3133], ["O", "1a", 0.7673, 0.8719, 0.7204], ["O", "1a", 0.8966, 0.6132, 0.0198]], "relaxed_in": "r²SCAN+U (U = 3 eV on W)", "starting_structure": "a calculated one from the Materials Project"}, "ground_state": {"method": "r²SCAN+U", "program": "dft", "energy_above_hull_meV_per_atom": 79, "band_gap_eV": 0.72, "band_gap_with_spin_orbit_eV": 0.56, "magnetic_order": "antiferromagnetic"}, "notes_on_the_results": {"notes": ["With 2% less and more volume (steps of 0.02 in ln V), and the shape and atoms relaxed, in the same magnetic order, the pressure changes by +2.19 and −2.04 GPa, which is a bulk modulus of 106 GPa. Each 1% of volume changes a by 0.45%, b by 0.30% and c by 0.24%, and the angles too.", "The r²SCAN+U gap changes by −100 meV when squeezed and by +109 meV when stretched, so dE/d ln V is 5.22 eV and dE/dP is −49.5 meV per GPa.", "The least direct gap changes by −105 meV when squeezed and by +110 meV when stretched, so its dE/d ln V is 5.35 eV and its dE/dP is −50.7 meV per GPa.", "The integral of the spin density's size, which is 0.14 μB per atom, changes by −0.32% when squeezed and by +0.28% when stretched, so d ln m/d ln V is 0.15.", "The remaining notes are on the crystal's structure and ground state.", "In rougher runs, whose k-points may differ, another magnetic order has nearly the lowest one's energy, and a gap in r²SCAN+U that is about 0.3 eV narrower.", "The ground state's band edges weren't searched for again with spin–orbit coupling, so its gap with that may be too wide."]}, "run_times": {"this_property": ["r²SCAN+U relaxation in a fixed cell, 9 runs (34 atoms, 96 k-points, spin-polarised): from 86 s (1 step) to 5.5 min (10 steps) on 16 vCPUs (AMD EPYC), summing to 37 min.", "r²SCAN+U single point with band energies, 3 runs (34 atoms, 96 k-points, spin-polarised): from 61 s (bands at 50 k-points) to 1.8 min (bands at 77 k-points) on 16 vCPUs (AMD EPYC), summing to 4.1 min.", "Together these used 11 vCPU-hours."]}}